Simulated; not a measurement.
{"formula": "CsH2Te", "space_group": "Cmcm", "property": "relaxed structure and formation energy", "method": {"name": "r²SCAN+rVV10", "program": "dft"}, "notes": ["A learned potential took the relaxation's first steps, and DFT finished it. No distortion of lower symmetry was looked for, except any that an order of spins or orbitals brings, so the crystal may be unstable against one.", "The values with spin–orbit coupling rest on a further run, with no atom moved. All the others leave it out.", "The hull is built from a list of measured and predicted phases of these elements, in the same method. Most of those were relaxed by a learned potential and then loosely by DFT, which in a few left the potential's cell as it was.", "The formation energy leaves out zero-point energy, which matters with so much hydrogen.", "The formation energy is relative to bcc Cs, H₂ molecules and trigonal Te.", "Our list of phases has no other structure of this formula, so none was compared."], "caution": "Some of these results are doubtful; see the notes after them.", "structure": {"cell": {"a": 5.816, "b": 12.871, "c": 5.746}, "sites": [["Cs", "4c", 0, 0.1339, 0.25], ["H", "8f", 0, 0.2745, 0.6849], ["Te", "4c", 0, 0.4569, 0.25]], "relaxed_in": "r²SCAN+rVV10", "before_relaxation": {"source": "a calculated one from the Alexandria database", "space_group": "Cmcm", "cell": {"a": 5.894, "b": 13.069, "c": 5.772}, "sites": [["Cs", "4c", 0, 0.1324, 0.25], ["H", "8f", 0, 0.2763, 0.6846], ["Te", "4c", 0, 0.4586, 0.25]]}}, "values": {"formation_energy_eV_per_atom": -0.499, "energy_above_hull_meV_per_atom": 54, "cohesive_energy_eV_per_atom": 2.49, "band_gap_eV": 0.0, "states_at_fermi_level_per_eV_per_atom": 0.09, "unenhanced_sommerfeld_coefficient_mJ_per_K2_per_mol_of_atoms": 0.21, "density_g_per_cm3": 4.05, "volume_Å3_per_atom": 26.88, "magnetic_order": "none", "formation_energy_with_spin_orbit_eV_per_atom": -0.498, "band_gap_with_spin_orbit_eV": 0.0, "states_at_fermi_level_with_spin_orbit_per_eV_per_atom": 0.09, "dimensions_of_bonding": 3, "is_polar": false, "nearest_neighbours_Å": {"H–H": 0.75, "Te–Te": 3.08, "Cs–H": 3.09}, "neighbours": {"Cs": "6 H (2 at 3.09 and 4 at 3.16 Å) and 2 Te at 3.69 Å (Te–Cs–Te 104°) [5 more Te at 4.16 to 4.25 Å]", "H": "1 H at 0.75 Å and 3 Cs (1 at 3.09 and 2 at 3.16 Å)", "Te": "2 Te at 3.08 Å (138° apart) and 2 Cs at 3.69 Å"}, "lowest_mixture_of_other_formulas": [{"formula": "H2", "space_group": "I4/mmm", "share_of_atoms": 0.5, "formation_energy_eV_per_atom": -0.004, "structure_is_from": "the Materials Project"}, {"formula": "Cs2Te2", "space_group": "Pbam", "share_of_atoms": 0.5, "formation_energy_eV_per_atom": -1.103, "structure_is_from": "the Materials Project"}], "energy_above_that_mixture_meV_per_atom": 54}, "notes_on_the_results": {"notes": ["The states at the Fermi level are averaged over about 0.1 eV. Its bands overlap so little that this average may be what gives it most of them, so they and the Sommerfeld coefficient are only rough.", "No moments survive from a start with parallel spins.", "It has no gap, as the valence and conduction bands overlap, by at least 0.10 eV.", "With spin–orbit coupling it has no gap, as the valence and conduction bands overlap by at least 0.10 eV. Without it there is none, as they overlap by at least 0.10 eV. The two overlaps come from different k-points, so a change in them needn't all be the coupling's.", "Its bands, in r²SCAN+rVV10, touch or overlap only slightly, and that functional can close a real gap."], "on_the_method": {"known_error": "On compounds with a large volume per atom in our tests, it missed measured formation enthalpies by 0.06 eV per atom and volumes by 1.7% on average. Its competing phases and elements may have used any of our builds. Put on one zero, their energies agreed within 0.13 meV per atom in nine of ten, but about one magnetic run in fifty ended in another state."}}, "run_times": {"relaxation_and_ground_state": ["The learned potential PET-MAD, first guess at the structure, which DFT may not use (8 atoms): 12 s on 4 vCPUs (Intel Xeon).", "r²SCAN+rVV10 single point, 3 runs (8 atoms): from 7 s (144 k-points, light settings) to 33 s (48 k-points, spin-polarised) on 4 vCPUs (Intel Xeon), summing to 55 s.", "r²SCAN+rVV10 single point (8 atoms, 420 k-points): 5 s on 16 vCPUs (Intel Xeon).", "r²SCAN+rVV10 relaxation (8 atoms, 200 k-points, 7 steps): 7 s on 16 vCPUs (Intel Xeon).", "r²SCAN+rVV10 single point with band energies, 2 runs (8 atoms, 200 k-points): 5 s (bands at 190 k-points) and 15 s (bands at 581 k-points) on 16 vCPUs.", "r²SCAN+rVV10 single point with band energies (8 atoms, 200 k-points, bands at 35 k-points): 12 s on 4 vCPUs (Intel Xeon).", "r²SCAN+rVV10 single point with density of states (8 atoms, 90 k-points, 720-point k-mesh for the density of states): 6 s on 16 vCPUs (Intel Xeon).", "r²SCAN+rVV10+SOC single point with density of states (8 atoms, 90 k-points, 720-point k-mesh for the density of states): 20 s on 16 vCPUs (Intel Xeon).", "r²SCAN+rVV10+SOC single point with band energies (8 atoms, 90 k-points, bands at 11 k-points): 10 s on 16 vCPUs (Intel Xeon).", "Together these used 23 vCPU-minutes."]}}